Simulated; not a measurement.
{"formula": "LuNi2B2C", "space_group": "I4/mmm", "property": "sound speeds, the Debye temperature, and rough estimates of the thermal conductivity", "method": {"name": "Christoffel's equation for sound, starting from the crystal as relaxed in rVV10", "program": "VASP 6.6.1", "run_in": "rVV10", "by_quantity": ["Debye temperature, longitudinal speed of sound, transverse speed of sound: rVV10, from the elastic constants"], "in_general": "The elastic constants, from strained cells in the ground state's own method, give the speeds and the Debye temperature. Cahill's model gives the conductivity of a glass, and Slack's formula a rough one for the crystal, with no scattering calculated and the anharmonicity guessed from Poisson's ratio. In our test on 51 measured crystals, with r²SCAN's elastic constants, Slack's was typically off by a factor of 2.6, either way. The ground state's own program gives the stresses. Our own scripts fit the elastic constants to them, and apply the published formulas."}, "values": {"longitudinal_sound_speed_of_a_polycrystal_in_km/s": 5.81, "shear_sound_speed_of_a_polycrystal_in_km/s": 2.94, "Debye_mean_of_the_sound_speeds_in_km/s": 3.26, "highest_sound_speed_in_any_direction_in_km/s": 6.45, "lowest_sound_speed_in_any_direction_in_km/s": 2.54, "acoustic_impedance_of_a_polycrystal_in_MRayl": 48.7, "Debye_temperature_from_the_elastic_constants_in_K": 439, "least_lattice_thermal_conductivity_at_300_K_by_Cahill's_model_in_W/(m_K)": 1.14, "lattice_thermal_conductivity_at_300_K_by_Slack's_formula_in_W/(m_K)": null}, "structure": {"cell": {"a": 3.494, "c": 10.57}, "sites": [["Lu", "2a", 0, 0, 0], ["Ni", "4d", 0, 0.5, 0.25], ["B", "4e", 0, 0, 0.3595], ["C", "2b", 0, 0, 0.5]], "relaxed_in": "rVV10", "starting_structure": "a calculated one from the Materials Project"}, "notes_on_the_results": {"notes": ["Sound, from the elastic constants by VASP's rVV10: in a polycrystal 5.81 km/s lengthwise and 2.94 in shear, from a bulk modulus of 186 GPa, a shear modulus of 72.7 GPa and a density of 8.39 g/cm³. Its acoustic impedance is 48.7 MRayl.", "The three waves' speeds in km/s are 5.70, 4.01 and 2.54 along a; 5.99, 2.54 and 2.54 along c. Over all directions they range from 2.54 to 6.45.", "Debye temperature: 439 K, from a mean speed of 3.26 km/s, which is over the single crystal's directions and weights the slowest waves most.", "Cahill's model gives 1.14 W/(m K) at 300 K for the conductivity that its lattice would have as a glass, which is roughly the least that it could have.", "In rVV10 it is a metal, whose electrons carry and scatter heat, so Slack's estimate is left out."]}, "run_times": {"this_calculation": ["The learned potential PET-OMat, finite-difference Hessian to precondition DFT's relaxation, 4 runs (6 atoms): 8 s each on 4 vCPUs (Intel Xeon), summing to 32 s.", "VASP, rVV10 relaxation in a fixed cell for the elastic constants, 4 runs (6 atoms, 19×19×19 k-mesh, 3 steps): 21 to 71 min each on 16 vCPUs (Intel Xeon), summing to 3.1 h.", "Together these used 49 vCPU-hours."]}}